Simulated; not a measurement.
{"formula": "IrO2", "space_group": "P4_2/mnm", "property": "orbital make-up of the electronic states", "method": {"name": "r²SCAN, with Löwdin's projections of the states", "program": "our DFT code", "known_error": "In our tests on 61 crystals, our DFT code and VASP agreed within 0.05 eV on a centre and 1 point on a share nine times in ten, but another choice of orbitals often changes a share by 10 to 60% of itself, and typically moves a centre by 0.1 eV, or by 0.3 for an early metal's d and 0.7 for a metal's p."}, "notes": ["Our DFT code projects the states on free atoms' orbitals, made orthogonal by Löwdin's method, and our own script averages over energy, so counts and shares are approximate.", "A shell's centre is the mean energy of the middle 80% of its filled states, over all its element's atoms, and its marks are the means around their 10% and 90% points. Its count includes its share of the bonds, so a formally empty shell has one too.", "What a shell has below the lowest energy that is counted, as in the 2s bands of N, O and F, is left out, so its count can be short.", "Energies are from the Fermi level, and states are counted down to −12 eV. A shell may have gaps between its marks, so its centre is a mean and needn't be a level. Weight in a distant band can pull a mark far out, and the centre too.", "Densities of states are of both spins, and are converged to about 5%, except beside narrow peaks and in dips. Those at the Fermi level are averaged over about 0.1 eV, so beside a steep edge they take in its tail.", "The rest of the states lies in shells that aren't named, such as most elements' outer s, or in no orbital, as between the atoms. Most metals' empty p shells aren't projected on, so their neighbours' counts and shares take in part of that weight.", "These states are calculated without spin–orbit coupling, which would split Ir 5d."], "structure": {"cell": {"a": 4.487, "c": 3.162}, "sites": [["Ir", "2a", 0, 0, 0], ["O", "4f", 0.3086, 0.3086, 0]], "relaxed_in": "r²SCAN", "starting_structure": "a measured one from the Crystallography Open Database"}, "values": {"filled_shells": {"Ir 5d": {"electrons_per_atom": 6.7, "centre_eV": -3.81, "lower_mark_eV": -8.4, "upper_mark_eV": -0.9}, "O 2p": {"electrons_per_atom": 4.8, "centre_eV": -5.66, "lower_mark_eV": -8.5, "upper_mark_eV": -2.0}}, "states_at_the_fermi_level_per_eV_per_atom": 0.47, "mean_states_per_eV_per_atom_in_ranges_from_the_fermi_level": {"−1.5 to 0 eV": 0.47, "−0.3 to 0 eV": 0.46, "0 to 0.3 eV": 0.49, "0 to 1.5 eV": 0.23}, "shares_at_the_fermi_level_percent": {"Ir 5d": 56, "O 2p": 42, "the rest": 2}, "states_at_the_fermi_level_per_eV_per_atom_of_its_element": {"Ir 5d": 0.79, "O 2p": 0.29}}, "ground_state": {"method": "r²SCAN", "program": "our DFT code", "energy_above_hull_meV_per_atom": 0, "magnetic_order": "none"}, "notes_on_the_results": {"notes": ["Within 1.5 eV of the Fermi level the density of states, per eV and atom and averaged over about 0.1 eV, is highest (0.85) at the lower end of that range. Within 1.5 eV of the Fermi level it is lowest (0.014) at +1.30 eV."]}, "run_times": {"this_property": ["Our DFT code, r²SCAN single point with density of states (6 atoms, 704 k-points, 4,725-point k-mesh for the density of states): 23 s on 4 vCPUs (AMD EPYC)."]}}